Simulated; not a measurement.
{"formula": "Ta14Al", "space_group": "P4_2/mnm", "property": "orbital make-up of the electronic states", "method": {"name": "r²SCAN, with Löwdin's projections of the states", "program": "our DFT code", "known_error": "In our tests on 61 crystals, our DFT code and VASP agreed within 0.05 eV on a centre and 1 point on a share nine times in ten, but another choice of orbitals often changes a share by 10 to 60% of itself, and typically moves a centre by 0.1 eV, or by 0.3 for an early metal's d and 0.7 for a metal's p."}, "notes": ["Our DFT code projects the states on free atoms' orbitals, made orthogonal by Löwdin's method, and our own script averages over energy, so counts and shares are approximate.", "A shell's centre is the mean energy of the middle 80% of its filled states, over all its element's atoms, and its marks are the means around their 10% and 90% points. Its count includes its share of the bonds, so a formally empty shell has one too.", "Energies are from the Fermi level, and states are counted down to −17 eV. A shell may have gaps between its marks, so its centre is a mean and needn't be a level. Weight in a distant band can pull a mark far out, and the centre too.", "Densities of states are of both spins, and are converged to about 5%, except beside narrow peaks and in dips. Those at the Fermi level are averaged over about 0.1 eV, so beside a steep edge they take in its tail.", "The rest of the states lies in shells that aren't named, such as most elements' outer s, or in no orbital, as between the atoms. Most metals' empty p shells aren't projected on, so their neighbours' counts and shares take in part of that weight.", "These states are calculated without spin–orbit coupling, which would split Ta 5d."], "values": {"filled_shells": {"Ta 5d": {"electrons_per_atom": 4.0, "centre_eV": -1.84, "lower_mark_eV": -4.0, "upper_mark_eV": -0.4}, "Al 3p": {"electrons_per_atom": 2.4, "centre_eV": -2.88, "lower_mark_eV": -5.4, "upper_mark_eV": -0.9}}, "states_at_the_fermi_level_per_eV_per_atom": 0.7, "mean_states_per_eV_per_atom_in_ranges_from_the_fermi_level": {"−1.5 to 0 eV": 1.33, "−0.3 to 0 eV": 0.93, "0 to 0.3 eV": 0.79, "0 to 1.5 eV": 0.67}, "shares_at_the_fermi_level_percent": {"Ta 5d": 84, "Al 3p": 2, "the rest": 14}, "states_at_the_fermi_level_per_eV_per_atom_of_its_element": {"Ta 5d": 0.63, "Al 3p": 0.17}}, "structure": {"cell": {"a": 10.216, "c": 5.225}, "sites": [["Ta", "4f", 0.3939, 0.3939, 0], ["Ta", "8i", 0.0669, 0.7422, 0], ["Ta", "8i", 0.1288, 0.4652, 0], ["Ta", "8j", 0.1844, 0.1844, 0.2507], ["Al", "2a", 0, 0, 0]], "relaxed_in": "r²SCAN", "starting_structure": "a calculated one from the Open Quantum Materials Database"}, "ground_state": {"method": "r²SCAN", "program": "our DFT code", "energy_above_hull_meV_per_atom": 31, "magnetic_order": "none"}, "notes_on_the_results": {"notes": ["Within 1.5 eV of the Fermi level the density of states, per eV and atom and averaged over about 0.1 eV, is highest (1.98) at −1.35 eV. It stays above half of that from −1.98 to −0.18 eV, which reaches beyond those 1.5 eV. Within 1.5 eV of the Fermi level it is lowest (0.32) at the upper end of that range."]}, "run_times": {"this_property": ["Our DFT code, r²SCAN single point with density of states (30 atoms, 112 k-points, 637-point k-mesh for the density of states): 1.7 min on 16 vCPUs (Intel Xeon)."]}}